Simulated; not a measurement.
{"fragment": "SiF2", "formula": "SiF2", "face": "Ru(0001)", "about": "Part of a network of reactions for the thermal atomic layer deposition of Ru on itself. The slab was cut from the crystal at rev-vdW-DF2's lattice (a = 2.711, c = 4.276 Å), and is 6.4 Å thick, with its lowest 50% of atoms held. In rev-vdW-DF2's tests of this slab with Cl, CO and an adatom, a finer k-mesh than the energies' moved an energy of adsorption by up to 0.01 eV (0.5%), a wider cell (where the site was the same) by 0.01 eV (0.6%), and more held layers by 0.07 eV (3.3%), where the percentages are of those energies' mean size.", "method": "Plane-wave PAW DFT. rev-vdW-DF2 made the structures and vibrations, from starts that learned potentials proposed, and r²SCAN+rVV10, optB88-vdW and RPBE are single points on those structures. optB88-vdW is close kin to rev-vdW-DF2, so their agreement shows little, and RPBE has no dispersion, so it binds large fragments too weakly. A star marks what is adsorbed. Each fragment is alone in its cell on a clean face, where a film that grows is crowded and rough. Energies are electronic, with no zero-point energy unless they say so. The slab is Ru64, with its lowest 32 atoms held, in a cell of 1.02 nm² by 22.5 Å, with a dipole correction. Its k-mesh is 2×2 shifted for structures and 3×3 shifted for energies, which are extrapolated from a Gaussian smearing of 0.2 eV. Each energy had a search for lower electronic states. rev-vdW-DF2's also tested for a magnet, and the other methods have spin only where it found one. Free molecules and solids were relaxed in rev-vdW-DF2 too, in cells and meshes of their own, and each method has one cutoff for them and the slab. Atoms count as bonded within 1.22 times the sum of their covalent radii plus 0.1 Å, and hollows of different stacking aren't told apart. Wavenumbers are with the slab held still, so by the reduced mass the stretch of a bond to one of its atoms is too low, by up to about half where that atom is much the lighter.", "search": "The learned potential PET-MAD relaxed 112 starts, which were made by docking it at random sites. It then tried 64 changes to the lowest. Another learned potential relaxed 144 more starts. DFT relaxed 5 of the proposed structures.", "known_errors": ["Against 9 binding energies of H, O and small molecules on Ru, Rh and Ir, derived from measurements, the mean absolute error was 0.33 eV (29% of the mean size) in rev-vdW-DF2, 0.49 (43%) in r²SCAN+rVV10, 0.33 (29%) in optB88-vdW and 0.29 (25%) in RPBE. In rev-vdW-DF2, all of them were too strong. RPBE's error is mostly that of NH₃ and two alkanes, which it binds too weakly or not at all. In rev-vdW-DF2, 7 differences between them of over 0.2 eV (0.61 on average) were 25% off, and 100% had the right sign. So rev-vdW-DF2 missed our pass mark (0.2 eV and 25%, with differences under 50% off and 85% right in sign). Trends between faces are barely tested. No measured case had a halogen, a precursor or a large ligand, or was on Mo or a compound.", "A random 75 early fragments were searched again, about three times as hard and from another seed. In rev-vdW-DF2 that found a state over 0.1 eV lower (3% of a mean formation energy) in 6 of them, by at most 0.8 eV. The larger ones among them had had about 50 to 65 starts on PET-MAD, where later ones have 112."], "adsorption_energy_eV": {"reaction": "SiF2(g) → SiF2*", "rev-vdW-DF2": -2.76, "r²SCAN+rVV10": -3.3, "optB88-vdW": -2.7, "RPBE": -2.25, "range": "1.05 eV, 38% of their mean size (0.60 eV without RPBE)", "signs": "agree"}, "formation_energy_eV": {"reaction": "2 HF(g) + SiH4(g) → SiF2* + 3 H2(g)", "rev-vdW-DF2": -3.85, "r²SCAN+rVV10": -4.16, "optB88-vdW": -3.9, "RPBE": -3.14, "range": "1.02 eV, 27% of their mean size (0.31 eV without RPBE)", "signs": "agree"}, "desorption": {"about": "Whole, by detailed balance with an ideal gas, assuming that every collision sticks with no barrier, on 15 sites a nm². It may react sooner. The adsorbate's atoms vibrate harmonically on a rigid slab, with imaginary modes and those under 50 cm⁻¹ raised to that, which understates the entropy of what is loosely bound.", "°C": [200, 300, 400], "rev-vdW-DF2_zero_point_change_on_adsorbing_eV": 0.05, "free_energy_of_adsorption_at_10_Pa_eV": {"rev-vdW-DF2": [-1.49, -1.24, -0.99], "r²SCAN+rVV10": [-2.03, -1.78, -1.53], "optB88-vdW": [-1.43, -1.18, -0.94], "RPBE": [-0.98, -0.73, -0.49]}, "log10_rate_constant_per_s": {"rev-vdW-DF2": [-11.9, -6.9, -3.5], "r²SCAN+rVV10": [-17.6, -11.7, -7.6], "optB88-vdW": [-11.3, -6.5, -3.1], "RPBE": [-6.5, -2.5, 0.3], "range": [11.1, 9.2, 7.9], "range_without_RPBE": [6.3, 5.2, 4.5]}}, "in_rev-vdW-DF2": {"bonded": "Si to 3 Ru", "bonds_to_the_slab_Å": {"Si2–Ru(s)": [2.39, 2.39, 2.98]}, "own_bonds_Å": {"F1–Si2": 1.62, "Si2–F3": 1.61}, "bader_charge_e": 0.16, "bader_charges_e": {"F1": -0.86, "Si2": 1.87, "F3": -0.86}, "work_function_eV": {"clean": 5.3, "with_it": 5.75}, "d_band_centre_of_the_bonded_atoms_when_clean_eV": -1.46, "largest_move_of_a_slab_atom_Å": 0.06, "wavenumbers_cm-1": "30 85 105 134 197 213 365 793 829", "structure_Å": "F1 0.00 0.00 2.89; Si2 0.00 -1.34 1.97; F3 0.00 -2.49 3.10; Ru(s) 1.40 -1.47 0.04; Ru(s) 0.00 0.92 0.02; Ru(s) -1.40 -1.47 0.04"}, "run_times": ["a search for a fragment's poses with the learned potential PET-MAD (67 atoms): 326 s on 16 vCPUs (Intel Xeon).", "relaxations with a learned potential, and not DFT (67 atoms): 12 s on one shared H100.", "rev-vdW-DF2 relaxation of a slab, 6 runs (64 to 67 atoms): 29 to 299 s each on 16 vCPUs (AMD EPYC, Intel Xeon).", "rev-vdW-DF2 single point on a slab, with a search for lower electronic states, 3 runs (64 to 67 atoms): 16 to 310 s each on 16 vCPUs (AMD EPYC).", "r²SCAN+rVV10 single point on a slab, with a search for lower electronic states, 2 runs (64 to 67 atoms): 130 to 182 s each on 16 vCPUs (AMD EPYC).", "optB88-vdW single point on a slab, with a search for lower electronic states, 2 runs (64 to 67 atoms): 32 to 71 s each on 16 vCPUs (AMD EPYC).", "RPBE single point on a slab, with a search for lower electronic states, 2 runs (64 to 67 atoms): 24 to 38 s each on 16 vCPUs (AMD EPYC).", "rev-vdW-DF2 force constants of an adsorbate by finite differences in the DFT code (67 atoms): 333 s on 16 vCPUs (AMD EPYC)."]}